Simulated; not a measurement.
{"series": "The ions of MoCl3(NCMe)ₙ, in the gas", "what_changes": "the number of NCMe ligands, n", "about": "These values are gathered from the members' own records, and the series may have further members that aren't given here. A pair of members is compared in the methods that have both. The methods disagree on it if two put it in opposite orders, each by more than any stated margin, and it's otherwise too close to tell if one is within that margin. Signs are counted likewise. A percentage is null where the mean size is within the margin. Agreement between methods doesn't show that they're right.", "quantities": [{"quantity": "the vertical ionisation energy, in eV", "methods_and_checks": ["Single points in PySCF, in a triple-zeta basis with diffuse functions (quadruple zeta for CCSD(T)), on ωB97X-D3(BJ) structures, with a shared spin–orbit shift and, unless the value is vertical, zero-point energy. A member may never have been made. The check that follows covers only the members that are marked as within it. On 24 measured vertical ionisation energies of transition metals' compounds (d⁰ and d¹⁰ halides and oxides, metallocenes and two carbonyls), ωB97M-V is off by a mean of 0.22 eV (2.3%), which passes the limit of 5% that was set beforehand, as do its trends."], "members": [{"member": "MoCl3", "ωB97M-V": 9.31, "PBE0-D3(BJ)": 9.18, "r²SCAN-D4": 8.9, "B2GP-PLYP-D3(BJ)": 9.03, "CCSD(T)": 9.13}, {"member": "MoCl3(NCMe)", "note": "MoCl3(NCMe) has 1 further Mo–C contact at a bonding distance (1.99 Å). The methods disagree on the spin of MoCl3(NCMe): the quartet is lower in ωB97M-V, by up to 0.03 eV. The relaxed MoCl3(NCMe) is taken as the doublet in every method.", "ωB97M-V": 8.45, "PBE0-D3(BJ)": 8.29, "r²SCAN-D4": 8.05, "B2GP-PLYP-D3(BJ)": 8.08, "CCSD(T)": 8.26}, {"member": "MoCl3(NCMe)2", "ωB97M-V": 6.67, "PBE0-D3(BJ)": 6.54, "r²SCAN-D4": 6.36, "B2GP-PLYP-D3(BJ)": 6.47}], "agreement": {"margin": 0.05, "all methods": {"on_each_member's_sign": {"agree": 3, "disagree": 0}, "on_each_pair's_order": {"agree": 3, "disagree": 0}}, "PBE0-D3(BJ) against ωB97M-V": {"on_each_member's_sign": {"agree": 3, "disagree": 0}, "on_each_pair's_order": {"agree": 3, "disagree": 0}, "mean_difference": -0.14, "mean_absolute_difference_as_percent_of_the_mean_size": 1.7, "mean_absolute_difference_in_changes_between_members_as_percent_of_their_mean_size": 1.1}, "r²SCAN-D4 against ωB97M-V": {"on_each_member's_sign": {"agree": 3, "disagree": 0}, "on_each_pair's_order": {"agree": 3, "disagree": 0}, "mean_difference": -0.373, "mean_absolute_difference_as_percent_of_the_mean_size": 4.6, "mean_absolute_difference_in_changes_between_members_as_percent_of_their_mean_size": 3.8}, "B2GP-PLYP-D3(BJ) against ωB97M-V": {"on_each_member's_sign": {"agree": 3, "disagree": 0}, "on_each_pair's_order": {"agree": 3, "disagree": 0}, "mean_difference": -0.283, "mean_absolute_difference_as_percent_of_the_mean_size": 3.5, "mean_absolute_difference_in_changes_between_members_as_percent_of_their_mean_size": 6.4}, "CCSD(T) against ωB97M-V": {"on_each_member's_sign": {"agree": 2, "disagree": 0}, "on_each_pair's_order": {"agree": 1, "disagree": 0}, "mean_difference": -0.185, "mean_absolute_difference_as_percent_of_the_mean_size": 2.1, "mean_absolute_difference_in_changes_between_members_as_percent_of_their_mean_size": 1.2}}}, {"quantity": "the adiabatic ionisation energy, in eV", "methods_and_checks": ["Single points in PySCF, in a triple-zeta basis with diffuse functions (quadruple zeta for CCSD(T)), on ωB97X-D3(BJ) structures, with a shared spin–orbit shift and, unless the value is vertical, zero-point energy. A member may never have been made. Each ion has the lowest form that any start reached. Other isomers weren't searched for, and may lie lower. The check that follows covers only the members that are marked as within it. On 23 measured adiabatic ionisation energies of transition metals' compounds (small oxides, carbonyls, Cp compounds and three monofluorides), ωB97M-V is off by a mean of 0.22 eV (2.9%), which passes the limit of 5% that was set beforehand, as do its trends."], "members": [{"member": "MoCl3", "ωB97M-V": 9.11, "PBE0-D3(BJ)": 8.98, "r²SCAN-D4": 8.77, "B2GP-PLYP-D3(BJ)": 8.86, "CCSD(T)": 8.98}, {"member": "MoCl3(NCMe)", "note": "MoCl3(NCMe) has 1 further Mo–C contact at a bonding distance (1.99 Å). The methods disagree on the spin of MoCl3(NCMe): the quartet is lower in ωB97M-V, by up to 0.03 eV. The relaxed MoCl3(NCMe) is taken as the doublet in every method.", "ωB97M-V": 7.0, "PBE0-D3(BJ)": 7.05, "r²SCAN-D4": 7.05, "B2GP-PLYP-D3(BJ)": 7.11, "CCSD(T)": 7.17}, {"member": "MoCl3(NCMe)2", "ωB97M-V": 6.12, "PBE0-D3(BJ)": 5.96, "r²SCAN-D4": 5.86, "B2GP-PLYP-D3(BJ)": 5.91}], "agreement": {"margin": 0.05, "all methods": {"on_each_member's_sign": {"agree": 3, "disagree": 0}, "on_each_pair's_order": {"agree": 3, "disagree": 0}}, "PBE0-D3(BJ) against ωB97M-V": {"on_each_member's_sign": {"agree": 3, "disagree": 0}, "on_each_pair's_order": {"agree": 3, "disagree": 0}, "mean_difference": -0.08, "mean_absolute_difference_as_percent_of_the_mean_size": 1.5, "mean_absolute_difference_in_changes_between_members_as_percent_of_their_mean_size": 7.0}, "r²SCAN-D4 against ωB97M-V": {"on_each_member's_sign": {"agree": 3, "disagree": 0}, "on_each_pair's_order": {"agree": 3, "disagree": 0}, "mean_difference": -0.183, "mean_absolute_difference_as_percent_of_the_mean_size": 2.9, "mean_absolute_difference_in_changes_between_members_as_percent_of_their_mean_size": 13.0}, "B2GP-PLYP-D3(BJ) against ωB97M-V": {"on_each_member's_sign": {"agree": 3, "disagree": 0}, "on_each_pair's_order": {"agree": 3, "disagree": 0}, "mean_difference": -0.117, "mean_absolute_difference_as_percent_of_the_mean_size": 2.6, "mean_absolute_difference_in_changes_between_members_as_percent_of_their_mean_size": 12.0}, "CCSD(T) against ωB97M-V": {"on_each_member's_sign": {"agree": 2, "disagree": 0}, "on_each_pair's_order": {"agree": 1, "disagree": 0}, "mean_difference": 0.02, "mean_absolute_difference_as_percent_of_the_mean_size": 1.9, "mean_absolute_difference_in_changes_between_members_as_percent_of_their_mean_size": 14.2}}}, {"quantity": "the adiabatic electron affinity, in eV", "methods_and_checks": ["Single points in PySCF, in a triple-zeta basis with diffuse functions (quadruple zeta for CCSD(T)), on ωB97X-D3(BJ) structures, with a shared spin–orbit shift and, unless the value is vertical, zero-point energy. A member may never have been made. Each ion has the lowest form that any start reached. Other isomers weren't searched for, and may lie lower. The check that follows covers only the members that are marked as within it. On 36 measured adiabatic electron affinities of transition metals' compounds (mostly oxides and carbonyls, with only two halides), ωB97M-V is off by a mean of 0.20 eV (9.8%), which passes the limit of 12% that was set beforehand, as do its trends."], "members": [{"member": "MoCl3", "ωB97M-V": 2.52, "PBE0-D3(BJ)": 2.4, "r²SCAN-D4": 2.31, "B2GP-PLYP-D3(BJ)": 2.39, "CCSD(T)": 2.48}, {"member": "MoCl3(NCMe)", "note": "MoCl3(NCMe) has 1 further Mo–C contact at a bonding distance (1.99 Å). MoCl3(NCMe)⁻ has 1 stretched or broken Mo–N bond (3.30 Å), 1 stretched or broken C–C bond (2.86 Å) and 1 new Mo–C contact at a bonding distance (2.08 Å). So this value isn't comparable with an intact ion's. That form came from a start with a ligand already split, which anions with most other ligands didn't have. The methods disagree on the spin of MoCl3(NCMe): the quartet is lower in ωB97M-V, by up to 0.03 eV. The relaxed MoCl3(NCMe) is taken as the doublet in every method.", "ωB97M-V": 2.77, "PBE0-D3(BJ)": 2.43, "r²SCAN-D4": 2.43, "B2GP-PLYP-D3(BJ)": 2.54, "CCSD(T)": 2.71}, {"member": "MoCl3(NCMe)2", "note": "MoCl3(NCMe)2⁻ has 2 stretched or broken Mo–N bonds (3.31, 6.57 Å), 1 stretched or broken C–C bond (2.85 Å) and 2 new Mo–C contacts at a bonding distance (2.08, 2.15 Å). Without the long bonds, its pieces are C2H3Cl3MoN (Hirshfeld charge -0.91) and C2H3N (Hirshfeld charge -0.09). So this value isn't comparable with an intact ion's. That form came from a start with a ligand already split, which anions with most other ligands didn't have. The quintet of MoCl3(NCMe)2⁻ lies too close to its triplet to be sure of its spin.", "ωB97M-V": 2.02, "PBE0-D3(BJ)": 1.9, "r²SCAN-D4": 2.02, "B2GP-PLYP-D3(BJ)": 2.04}], "agreement": {"margin": 0.05, "all methods": {"on_each_member's_sign": {"agree": 3, "disagree": 0}, "on_each_pair's_order": {"agree": 2, "disagree": 0, "too_close_to_tell": 1}}, "PBE0-D3(BJ) against ωB97M-V": {"on_each_member's_sign": {"agree": 3, "disagree": 0}, "on_each_pair's_order": {"agree": 2, "disagree": 0, "too_close_to_tell": 1}, "mean_difference": -0.193, "mean_absolute_difference_as_percent_of_the_mean_size": 7.9, "mean_absolute_difference_in_changes_between_members_as_percent_of_their_mean_size": 29.3}, "r²SCAN-D4 against ωB97M-V": {"on_each_member's_sign": {"agree": 3, "disagree": 0}, "on_each_pair's_order": {"agree": 3, "disagree": 0}, "mean_difference": -0.183, "mean_absolute_difference_as_percent_of_the_mean_size": 7.5, "mean_absolute_difference_in_changes_between_members_as_percent_of_their_mean_size": 45.3}, "B2GP-PLYP-D3(BJ) against ωB97M-V": {"on_each_member's_sign": {"agree": 3, "disagree": 0}, "on_each_pair's_order": {"agree": 3, "disagree": 0}, "mean_difference": -0.113, "mean_absolute_difference_as_percent_of_the_mean_size": 5.2, "mean_absolute_difference_in_changes_between_members_as_percent_of_their_mean_size": 33.3}, "CCSD(T) against ωB97M-V": {"on_each_member's_sign": {"agree": 2, "disagree": 0}, "on_each_pair's_order": {"agree": 1, "disagree": 0}, "mean_difference": -0.05, "mean_absolute_difference_as_percent_of_the_mean_size": 1.9, "mean_absolute_difference_in_changes_between_members_as_percent_of_their_mean_size": 8.0}}}, {"quantity": "the peak of the total cross section for ionisation by electrons, in Å²", "methods_and_checks": ["The binary-encounter-Bethe (BEB) model, on PySCF's Hartree–Fock orbitals with its threshold moved to DFT's ionisation energy, or on G₀W₀'s levels from ωB97X-D3(BJ). Both have core potentials beyond Ne. On 1 measured peak cross section of a transition metal's compound, BEB on Hartree–Fock's levels is off by 0.30 Å² (2.0%), but that is too few to judge."], "members": [{"member": "MoCl3", "BEB on Hartree–Fock's levels": 13.3, "BEB on G₀W₀'s levels": 15.2}, {"member": "MoCl3(NCMe)", "note": "MoCl3(NCMe) has 1 further Mo–C contact at a bonding distance (1.99 Å). The methods disagree on the spin of MoCl3(NCMe): the quartet is lower in ωB97M-V, by up to 0.03 eV. The relaxed MoCl3(NCMe) is taken as the doublet in every method.", "BEB on Hartree–Fock's levels": 19.0, "BEB on G₀W₀'s levels": 21.9}, {"member": "MoCl3(NCMe)2", "BEB on Hartree–Fock's levels": 27.2, "BEB on G₀W₀'s levels": 31.8}], "agreement": {"BEB on G₀W₀'s levels against BEB on Hartree–Fock's levels": {"on_each_member's_sign": {"agree": 3, "disagree": 0}, "on_each_pair's_order": {"agree": 3, "disagree": 0}, "mean_difference": 3.13, "mean_absolute_difference_as_percent_of_the_mean_size": 15.8, "mean_absolute_difference_in_changes_between_members_as_percent_of_their_mean_size": 19.4}}}, {"quantity": "the mean static electronic polarisability, in Å³", "methods_and_checks": ["ωB97M-V without its VV10 term, in PySCF, with all electrons in x2c-TZVPPall and diffuse functions. The polarisability is the electronic part alone, from the dipole in small static fields. The check that follows covers only the members that are marked as within it. On 16 measured polarisabilities (of hydrides, halides, three metallocenes and OsO4), ωB97M-V is off by a mean of 0.31 Å³ (3.6%), which passes the limit of 6% that was set beforehand, as do its trends."], "members": [{"member": "MoCl3", "ωB97M-V": 12.4}, {"member": "MoCl3(NCMe)", "note": "MoCl3(NCMe) has 1 further Mo–C contact at a bonding distance (1.99 Å). The methods disagree on the spin of MoCl3(NCMe): the quartet is lower in ωB97M-V, by up to 0.03 eV. The relaxed MoCl3(NCMe) is taken as the doublet in every method.", "ωB97M-V": 17.2}, {"member": "MoCl3(NCMe)2", "ωB97M-V": 23.0}]}]}